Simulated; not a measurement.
{"material": "amorphous Ge₂₂Te₇₈", "family": "selector and phase-change alloys", "design": {"base": "Te", "second": "Ge", "second_percent": 22, "third": null, "third_percent": 0, "fourth": null, "fourth_percent": 0}, "nominal_atomic_percent": {"Ge": 22.0, "Te": 78.0}, "method": "One cell of this glass, which learned potentials quenched from the melt and DFT then relaxed. One cell's values scatter about the glass's. The melts were cooled under a load, which was chosen to bring six trial glasses near their measured densities. So fast a quench leaves more disorder than a real glass has, and the composition may really crystallise or unmix. VASP then calculated the cells in r²SCAN+rVV10 at one k-point, without spin. A learned potential proposes how the ions follow a strain or a field, and directions in which it slides are pinned. That can leave one cell's modulus a fifth too high. The moduli are Voigt's averages, an upper bound. Neighbours are counted within 0.4 Å of the sum of their covalent radii but not across four-membered rings, and their means are over the atoms. The mean bond length averages each kind of bond's median. The formation energy is from the elements' crystals and molecules, with no correction. The electrons' responses are plain r²SCAN's. The spectrum is of independent electrons on a finer mesh, with the empty bands raised by HSE06's shift. Tauc's line is fitted where α is 100,000 to 400,000 per cm. The index is at 1550 nm, from that spectrum alone. The index leaves out the defects' absorption, below the Tauc gap or under 0.25 eV in r²SCAN. A nearly gapless cell's index can be a fifth from the others'.", "check_against_measurements": {"summary": "Against measurements on chalcogenide films and glasses, this method's mean error, and its root-mean-square error in a change, were: density 3% low and 4% (32 cases, and 1 with no value); Young's modulus 14% low and 20% (32 cases); index 7% high and 11% (18 cases); dielectric constant κ 4% high and 24% (8 cases, and 2 with no value); Tauc gap 22% low and 29% (27 cases). Over amorphous materials of all sorts, they were 1% high and 2% for 50 bond lengths, and 1% high and 13% for 53 coordination numbers. Between like materials the Tauc gap did no better than predicting no change. There were too few cases to judge dielectric constant κ. No formation energy or thermal conductivity was compared.", "properties": {"density": {"bar": "met", "least_change_taken_as_resolved": "10%"}, "Young's modulus": {"bar": "missed, with an error in a change of 20%, against a bar of 13% and 44% for predicting no change", "least_change_taken_as_resolved": "22%"}, "refractive index": {"bar": "missed, with an error in a change of 11%, against a bar of 3.5% and 22% for predicting no change", "least_change_taken_as_resolved": "13%"}, "mean bond length": {"bar": "missed, with an error in a change of 2.7% among films, against a bar of 2% and 22% for predicting no change", "least_change_taken_as_resolved": "4%"}, "mean coordination number": {"bar": "missed, with an error in a change of 13% (15% among films), against a bar of 10% and 69% for predicting no change", "least_change_taken_as_resolved": "17%"}}, "failed": {"Tauc gap, between like materials": "an error in a change of 29%, against a bar of 9% and 24% for predicting no change"}}, "atoms_in_the_cell": {"Ge": 22, "Te": 78}, "density_g_per_cm3": 5.51, "youngs_modulus_gpa": 18.036, "mean_coordination": 2.6, "mean_bond_length_angstrom": 2.737, "formation_energy_ev_per_atom": 0.084, "refractive_index": 4.803, "tauc_gap_ev": 0.525, "bulk_modulus_gpa": 15.583, "shear_modulus_gpa": 6.899, "hse06_gap_between_levels_at_gamma_ev": 0.625, "failures": ["It gave no response to a field. Its Born charges missed their sum rule by over 0.1 e an atom, as a stalled run's can, and it is left out."], "structure_from_the_learned_potential": {"cubic_cell_side_angstrom": 15.076, "positions_angstrom": {"Ge": [[5.166, 6.984, 11.405], [7.307, 10.665, 6.092], [4.402, 10.938, 0.719], [0.267, 10.887, 5.994], [11.044, 1.085, 9.012], [14.856, 8.995, 13.995], [13.688, 4.911, 9.448], [10.674, 14.056, 1.769], [0.152, 14.374, 5.629], [0.432, 8.8, 2.982], [8.818, 9.519, 9.899], [6.743, 10.952, 10.13], [14.166, 4.397, 0.655], [11.858, 8.188, 10.006], [0.221, 0.63, 0.293], [11.757, 5.72, 3.013], [8.247, 11.424, 2.654], [10.317, 12.547, 5.536], [13.47, 2.536, 3.766], [12.009, 0.482, 13.113], [2.8, 5.27, 8.905], [7.383, 4.894, 2.102]], "Te": [[6.424, 9.046, 12.302], [1.424, 12.356, 13.354], [4.424, 6.854, 3.064], [0.819, 6.373, 2.056], [12.869, 7.05, 14.452], [2.026, 7.657, 14.923], [14.728, 10.463, 1.157], [11.428, 13.99, 10.587], [3.53, 10.423, 13.227], [5.819, 3.408, 12.315], [10.937, 11.481, 1.321], [4.962, 1.75, 8.706], [1.549, 12.135, 4.032], [0.49, 5.407, 7.657], [11.238, 0.429, 6.548], [6.848, 5.407, 10.105], [5.175, 2.013, 4.952], [4.481, 5.55, 13.487], [13.672, 12.638, 6.936], [10.582, 3.143, 12.059], [12.005, 8.023, 1.85], [8.281, 8.772, 1.179], [3.007, 7.578, 10.124], [11.037, 10.239, 8.655], [14.448, 5.804, 11.794], [2.736, 5.532, 5.046], [14.012, 8.811, 5.132], [12.454, 11.492, 12.754], [6.242, 0.098, 10.609], [8.045, 2.927, 6.826], [2.803, 9.62, 3.727], [6.394, 14.895, 6.51], [1.422, 1.935, 13.413], [13.81, 2.834, 13.551], [8.82, 14.01, 3.652], [2.163, 14.808, 7.41], [11.659, 3.72, 1.379], [8.386, 2.57, 2.747], [11.565, 6.065, 8.507], [4.131, 13.317, 5.787], [12.928, 14.599, 3.063], [14.244, 14.389, 10.37], [13.083, 2.407, 10.069], [2.219, 12.097, 9.254], [7.268, 6.48, 4.174], [6.38, 1.569, 1.035], [8.955, 2.575, 9.556], [5.582, 8.486, 0.647], [6.658, 12.505, 0.327], [13.765, 5.148, 4.575], [4.777, 0.201, 2.919], [9.498, 9.975, 4.886], [3.042, 3.114, 10.362], [2.466, 13.871, 0.547], [9.973, 8.232, 11.88], [4.878, 4.271, 1.746], [5.889, 8.747, 7.143], [14.414, 8.294, 10.498], [13.523, 13.537, 14.376], [10.034, 6.082, 4.938], [2.219, 2.195, 5.926], [7.972, 12.553, 7.733], [9.908, 0.329, 14.806], [8.278, 12.696, 11.57], [4.652, 5.188, 7.036], [8.489, 6.023, 15.04], [2.016, 9.892, 7.644], [12.468, 11.904, 3.765], [10.572, 3.205, 5.752], [8.329, 3.328, 13.796], [14.438, 1.762, 6.344], [0.68, 2.509, 2.231], [8.547, 11.101, 13.921], [14.619, 11.626, 10.85], [4.013, 13.798, 11.523], [5.796, 11.372, 4.124], [8.031, 7.394, 8.317], [4.092, 0.341, 13.921]]}}, "structure_relaxed_by_dft": {"cubic_cell_side_angstrom": 15.155, "positions_angstrom": {"Ge": [[5.111, 7.067, 11.536], [7.361, 10.886, 6.166], [4.402, 11.018, 0.588], [0.193, 10.848, 5.997], [11.024, 0.954, 9.267], [14.769, 8.96, 14.064], [13.806, 4.982, 9.585], [10.778, 14.054, 1.631], [0.156, 14.25, 5.773], [0.409, 8.711, 2.957], [8.859, 9.801, 10.113], [7.082, 11.713, 10.104], [14.067, 4.333, 0.85], [11.834, 8.212, 10.056], [0.127, 0.661, 0.145], [11.64, 5.659, 3.027], [8.223, 11.56, 2.627], [10.416, 12.597, 5.404], [13.219, 2.358, 3.901], [12.306, 0.522, 13.153], [2.766, 5.323, 8.938], [7.398, 5.034, 2.126]], "Te": [[6.075, 9.381, 12.194], [1.265, 12.605, 13.241], [4.317, 6.861, 3.055], [0.774, 6.19, 1.945], [12.82, 7.035, 14.502], [1.729, 7.373, 14.806], [14.69, 10.389, 1.158], [11.583, 13.918, 10.918], [3.575, 10.425, 13.115], [5.834, 3.484, 12.376], [10.891, 11.402, 1.227], [4.883, 1.806, 8.778], [1.416, 12.159, 4.046], [0.443, 5.395, 7.696], [11.201, 0.296, 6.789], [6.81, 5.633, 10.128], [5.223, 2.083, 4.845], [4.666, 5.599, 13.658], [13.744, 12.536, 7.145], [11.078, 2.969, 12.169], [12.038, 7.955, 1.884], [8.264, 8.956, 1.087], [2.933, 7.595, 10.224], [11.033, 10.286, 8.696], [14.65, 6.037, 11.854], [2.732, 5.431, 5.026], [14.188, 8.641, 5.205], [12.522, 11.403, 12.444], [6.368, 0.376, 10.734], [8.013, 2.921, 7.084], [2.774, 9.656, 3.604], [6.367, 0.022, 6.454], [1.884, 2.09, 13.89], [14.485, 3.339, 13.604], [8.975, 14.194, 3.552], [2.191, 14.9, 7.493], [11.522, 3.644, 1.354], [8.524, 2.728, 2.788], [11.556, 5.956, 8.74], [4.21, 13.406, 5.928], [13.164, 14.356, 2.803], [14.509, 14.662, 10.455], [13.147, 2.447, 10.134], [2.491, 11.993, 9.164], [7.249, 6.626, 4.194], [6.654, 1.706, 0.999], [9.085, 2.656, 9.724], [5.572, 8.56, 0.648], [6.69, 12.537, 0.198], [13.653, 5.005, 4.55], [4.89, 0.309, 2.742], [9.464, 10.048, 4.842], [3.042, 3.216, 10.466], [2.128, 13.822, 0.76], [10.058, 8.37, 12.014], [4.915, 4.302, 1.768], [5.784, 9.179, 7.387], [14.367, 8.468, 10.462], [13.775, 12.982, 14.309], [9.916, 5.932, 4.966], [2.096, 1.99, 5.758], [8.28, 12.744, 7.821], [10.104, 0.358, 14.783], [8.681, 13.21, 11.78], [4.602, 5.285, 7.054], [8.495, 6.053, 15.05], [1.933, 9.808, 7.623], [12.461, 11.809, 3.671], [10.532, 2.954, 5.928], [8.393, 3.447, 13.858], [14.455, 1.612, 6.34], [0.35, 2.436, 2.296], [8.702, 11.086, 14.006], [15.136, 11.922, 10.64], [4.56, 13.751, 11.867], [5.854, 11.578, 4.167], [7.913, 7.75, 8.484], [4.124, 15.11, 14.414]]}}, "run_times": ["melt and quench on a learned NEP in LAMMPS, and an anneal on PET-MAD-S 1.6, 6 runs (100 atoms): 692 to 1,194 s each on 4 vCPUs (AMD EPYC, Intel Xeon).", "r²SCAN+rVV10 relaxation in VASP, 6 runs (100 atoms): 1,185 to 2,951 s each on 16 vCPUs (AMD EPYC, Intel Xeon).", "r²SCAN response to a field in VASP, with no result, 3 runs: 76 to 128 s each on 16 vCPUs (Intel Xeon).", "r²SCAN+rVV10 elastic constants in VASP, 6 runs (100 atoms): 833 to 1,439 s each on 16 vCPUs (AMD EPYC, Intel Xeon).", "HSE06 levels in VASP, 4 runs (100 atoms): 172 to 254 s each on 16 vCPUs (AMD EPYC, Intel Xeon).", "r²SCAN optical spectrum in VASP, 4 runs (100 atoms): 440 to 545 s each on 16 vCPUs (AMD EPYC, Intel Xeon).", "r²SCAN response to a field in VASP (100 atoms): 3,956 s on 16 vCPUs (AMD EPYC)."]}